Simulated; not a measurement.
{"formula": "Sn2S3", "space_group": "Pnma", "property": "point defect", "of": {"defect": "F on S's site", "site": ["S", "4c", 0.2844, 0.25, 0.7122]}, "method": {"name": "DD-RSH-CAM supercell at one k-point, with the atoms relaxed from where r²SCAN+rVV10 left them after a search in PBEsol, and corrected for its size, with r²SCAN+rVV10's changes of energy in a larger supercell of 120 atoms", "program": "VASP 6.6.1, with our DFT code for the band gap and the permittivities, and pydefect 0.10.1 for the correction", "known_error": "Seventeen donors' levels were 0.19 eV from measured ones on average, but the six deeper than 0.1 eV were 0.4 off and the worst 1.7; those tests had no larger supercell and no relaxation in the hybrid."}, "notes": ["Charges from +1 to −1 were calculated, in a supercell of 60 atoms whose images lie 9.7 Å apart. There, at one mean-value k-point, away from Γ, VASP relaxed 35 defect structures with PBEsol, and then, with r²SCAN+rVV10, the best at each charge that the defect held. A relaxation stops, often at its first step in the second functional, once it is predicted to gain under 4 meV more in the first or 8 meV in the second, and that gain is counted. One that runs out of steps may have up to 50 meV left. The size correction (after Kumagai and Oba) uses a static permittivity of 16 to 21 by axis. Each of three sites of S had its own search through the charges. The numbers here are for the site S3, on which the defect costs least in r²SCAN+rVV10, to within 0.05 eV, at a charge of 0.", "Only the nearest neighbours are listed, so longer bonds may be left out. An element's sites are numbered in the order in which the structure lists them."], "caution": "The crystal's structure or ground state is in some doubt; see the notes after the results.", "structure": {"cell": {"a": 8.974, "b": 3.758, "c": 14.084}, "sites": [["Sn", "4c", 0.0213, 0.25, 0.1682], ["Sn", "4c", 0.163, 0.25, 0.5517], ["S", "4c", 0.0199, 0.25, 0.3935], ["S", "4c", 0.1633, 0.25, 0.996], ["S", "4c", 0.2844, 0.25, 0.7122]], "relaxed_in": "r²SCAN+rVV10", "starting_structure": "a measured one from the Crystallography Open Database"}, "values": {"host_band_gap_eV": 1.47, "stable_charges": [1, -1], "transition_levels": [{"charges": "+1/-1", "above_valence_band_eV": 0.96, "below_conduction_band_eV": 0.51}]}, "ground_state": {"method": "r²SCAN+rVV10", "program": "our DFT code", "energy_above_hull_meV_per_atom": 0, "magnetic_order": "none"}, "notes_on_the_results": {"notes": ["VASP then relaxed the perfect cell and four of the defect's structures in DD-RSH-CAM, on the same lattice but without dispersion forces. The perfect cell's atoms moved by up to 0.04 Å, which gained 0.09 eV, and the defect's structures were given the same moves beforehand. The valence-band top is the perfect cell's highest level, moved by r²SCAN's step from its k-point to the true top. The gap of 1.47 eV is DD-RSH-CAM's by our DFT code on r²SCAN's structure, plus the 0.09 eV by which relaxing widened it at the cell's k-point. These values leave out spin–orbit coupling, which hardly changes the ground state's gap. DD-RSH-CAM's share of exact exchange falls from 100% at short range to 12% at long range, which is the inverse of the crystal's electronic permittivity, and is half way between at 0.4 Å.", "With r²SCAN+rVV10, VASP also relaxed the states that are stable or nearly so in a larger supercell, of 120 atoms whose images lie 14.4 Å apart, and corrected them likewise. That changed their energies by +0.04 eV at +1, +0.09 eV at 0 and +0.01 eV at −1. DD-RSH-CAM wasn't run in that cell, and its energies at those charges are given the same changes.", "As the Fermi level rises through the gap, the defect's charge goes from +1 to −1. (+1/−1) lies 0.96 eV above the valence-band top and 0.51 eV below the conduction-band bottom. It takes more than one electron at once (negative U), and there the charge 0 lies 0.22 eV higher.", "Counting from the valence-band top, the study from r²SCAN+rVV10's energies, in HSE06's gap of 1.2 eV, has (+1/−1) at 0.84 eV. That puts (+1/−1) 0.41 eV below HSE06's conduction-band bottom.", "At a charge of +1, it has 3 Sn at 2.15 to 2.51 Å, where S had 3 Sn at 2.49 to 2.63 Å, and lies 0.6 Å off the site. At a charge of −1, it has 3 Sn at 2.22 to 2.67 Å, where S had 3 Sn at 2.49 to 2.63 Å, and lies 1.2 Å off the site.", "The defect's own relaxation in DD-RSH-CAM gained 0.01 eV at +1, 0.02 eV at 0 and 0.03 eV at −1.", "The following capture's numbers are only for information, and aren't settled, since one of its two states isn't counted as stable. At a charge of −1 the defect can capture a hole from the valence-band top, which frees 0.74 eV. The atoms then move, by 5.6 amu^½ Å in mass-weighted distance, and give 0.55 eV to phonons, so the emission peaks at 0.19 eV. Of that relaxation, 0.08 eV is the correction for the cell's size, mostly for the ions' polarisation beyond it. The motion and its forces are only those within the cell. By the forces that set off that motion, the phonons' mean energy is 19 meV, and so the Huang–Rhys factor is 28. That makes the band 0.24 eV wide at half its height in the cold, and 0.41 eV at 300 K. The two states' parabolas cross 0.02 eV up, which is the classical barrier to capture without light. Any error in DD-RSH-CAM's gap passes into these energies. This capture is at the level (0/−1), 0.74 eV above the valence-band top and 0.73 eV below the conduction-band bottom. That isn't among the levels above, since the state at a charge of 0 misses being stable by 0.22 eV where it comes nearest. In that state, with one unpaired electron and 40% of the atoms' spin on one Sn, it has 3 Sn at 2.25 to 2.60 Å, where S had 3 Sn at 2.49 to 2.63 Å, and lies 0.8 Å off the site.", "The levels on the other sites are only for information, and are from r²SCAN+rVV10's energies in the first supercell, counted from HSE06's valence-band top. On S2 it costs 0.07 eV more in mid-gap, and has (+1/−1) at 0.89 eV. On S1 it costs 0.23 eV more in mid-gap, and has (+1/0) at 0.81 eV; (0/−1) at 0.89 eV.", "The remaining notes are on the crystal's structure and ground state.", "At its size, the gap in r²SCAN+rVV10 is typically 20 to 40% too narrow, by our tests, and can be under half the real one."]}, "run_times": {"this_property": ["Our DFT code, r²SCAN DFPT permittivity and Born charges with their ground state (20 atoms, 48 k-points, further k-points of its own for the field's response): 86 s on 16 vCPUs (AMD EPYC).", "Our DFT code, RPA@r²SCAN dielectric matrix at one q-point with its ground state (20 atoms, 2 k-points, 1,981 empty bands, 150 eV screening cutoff): 2.2 min on 16 vCPUs (Intel Xeon).", "Our DFT code, DD-RSH-CAM single point (20 atoms, 32 k-points): 1.7 min on 32 vCPUs (AMD EPYC).", "Our DFT code, DD-RSH-CAM's screened stand-in single point with band energies (20 atoms, 32 k-points, bands at 6 k-points): 12 min on 32 vCPUs (Intel Xeon).", "Our DFT code, r²SCAN single point, 2 runs (20 atoms): 13 s (20 k-points) and 23 s (84 k-points) on 4 vCPUs (AMD EPYC).", "Our DFT code, r²SCAN single point with band energies, 3 runs (20 atoms, 48 k-points): from 8 s (bands at 18 k-points) to 13 s (bands at 75 k-points) on 16 vCPUs (AMD EPYC), summing to 31 s.", "Our DFT code, r²SCAN single point with band energies, 2 runs (20 atoms): 23 s (48 k-points, bands at 5 k-points) and 55 s (42 k-points, bands at 4 k-points) on 4 vCPUs (AMD EPYC).", "Our DFT code, HSE06 single point with band energies (20 atoms, 32 k-points, bands at 6 k-points): 1.7 min on 32 vCPUs (AMD EPYC).", "Our DFT code, r²SCAN DFPT Γ-point phonons, permittivity and Born charges with their ground state (20 atoms, 48 k-points, further k-points of its own for the field's response): 94 s on 16 vCPUs (AMD EPYC).", "pydefect, finite-size charge corrections, 96 runs: 2 to 5 s each on 4 vCPUs, summing to 3.9 min.", "Its runs, timed or not, include those on the perfect crystal, and the semilocal search for the defect's structures."]}}